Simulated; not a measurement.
{"formula": "Ca5AlTi3NbSi5O25", "space_group": "P-1", "property": "orbital make-up of the electronic states", "method": {"name": "r²SCAN, with Löwdin's projections of the states", "program": "our DFT code", "known_error": "In our tests on 61 crystals, our DFT code and VASP agreed within 0.05 eV on a centre and 1 point on a share nine times in ten, but another choice of orbitals often changes a share by 10 to 60% of itself, and typically moves a centre by 0.1 eV, or by 0.3 for an early metal's d and 0.7 for a metal's p."}, "notes": ["Our DFT code projects the states on free atoms' orbitals, made orthogonal by Löwdin's method, and our own script averages over energy, so counts and shares are approximate.", "A shell's centre is the mean energy of the middle 80% of its filled states, over all its element's atoms, and its marks are the means around their 10% and 90% points. Its count includes its share of the bonds, so a formally empty shell has one too.", "What a shell has below the lowest energy that is counted, as in the 2s bands of N, O and F, is left out, so its count can be short.", "Energies are from the valence-band top, and states are counted down to −12 eV. A shell may have gaps between its marks, so its centre is a mean and needn't be a level. Weight in a distant band can pull a mark far out, and the centre too.", "The shares of the highest filled and the lowest empty state are means over any states that are degenerate with them. Those within 0.3 eV can differ, since a flatter band nearby can outweigh that state.", "The rest of the states lies in shells that aren't named, such as most elements' outer s, or in no orbital, as between the atoms. Most metals' empty p shells aren't projected on, so their neighbours' counts and shares take in part of that weight.", "The empty d shell of Ca is projected on for the shares, and not for the counts.", "The d shell of Ca is wide enough to take in part of the neighbours' states, so its weight in the filled states can be too high.", "The remaining notes are on the crystal's structure and ground state.", "In a wide-gap oxide of Ti, V, Nb, Ta, Mo or W, the gap in r²SCAN is typically 0 to 15% below the measured edge of absorption, by our tests."], "structure": {"cell": {"a": 5.425, "b": 7.036, "c": 24.909, "alpha": 84.68, "beta": 86.02, "gamma": 76.28}, "sites": [["Ca", "2i", 0.0628, 0.3836, 0.1342], ["Ca", "2i", 0.1384, 0.0099, 0.2671], ["Ca", "2i", 0.2551, 0.8077, 0.5321], ["Ca", "2i", 0.3426, 0.3905, 0.6662], ["Ca", "2i", 0.4629, 0.1888, 0.9346], ["Al", "2i", 0.1978, 0.9003, 0.3993], ["Ti", "1a", 0, 0, 0], ["Ti", "1c", 0, 0.5, 0], ["Ti", "2i", 0.3984, 0.8029, 0.7994], ["Ti", "2i", 0.4007, 0.3007, 0.8009], ["Nb", "2i", 0.2026, 0.3979, 0.4003], ["Si", "2i", 0.0455, 0.8864, 0.136], ["Si", "2i", 0.1529, 0.5145, 0.2627], ["Si", "2i", 0.2525, 0.277, 0.5381], ["Si", "2i", 0.35, 0.9217, 0.6634], ["Si", "2i", 0.4461, 0.6879, 0.9359], ["O", "2i", 0.0329, 0.1542, 0.5385], ["O", "2i", 0.0415, 0.9399, 0.8226], ["O", "2i", 0.0783, 0.0658, 0.6488], ["O", "2i", 0.098, 0.2366, 0.9859], ["O", "2i", 0.0953, 0.4173, 0.3233], ["O", "2i", 0.1004, 0.9853, 0.0758], ["O", "2i", 0.1014, 0.1583, 0.413], ["O", "2i", 0.118, 0.3357, 0.7511], ["O", "2i", 0.1615, 0.4608, 0.577], ["O", "2i", 0.167, 0.2448, 0.8634], ["O", "2i", 0.2344, 0.5558, 0.937], ["O", "2i", 0.2411, 0.3379, 0.2225], ["O", "2i", 0.2816, 0.4602, 0.0497], ["O", "2i", 0.295, 0.6411, 0.3869], ["O", "2i", 0.3007, 0.8217, 0.7241], ["O", "2i", 0.3007, 0.565, 0.8135], ["O", "2i", 0.3042, 0.377, 0.477], ["O", "2i", 0.3173, 0.7365, 0.15], ["O", "2i", 0.3583, 0.8623, 0.9772], ["O", "2i", 0.3665, 0.6437, 0.263], ["O", "2i", 0.43, 0.9547, 0.3382], ["O", "2i", 0.4392, 0.7401, 0.6232], ["O", "2i", 0.4751, 0.8657, 0.4479], ["O", "2i", 0.5013, 0.0377, 0.7864], ["O", "2i", 0.4992, 0.7857, 0.8755]], "relaxed_in": "r²SCAN", "starting_structure": "a calculated one from the Materials Project"}, "values": {"filled_shells": {"Al 3p": {"electrons_per_atom": 0.7, "centre_eV": -3.88, "lower_mark_eV": -5.5, "upper_mark_eV": -1.9}, "Ti 3d": {"electrons_per_atom": 1.9, "centre_eV": -3.09, "lower_mark_eV": -4.9, "upper_mark_eV": -1.1}, "Nb 4d": {"electrons_per_atom": 2.5, "centre_eV": -3.75, "lower_mark_eV": -5.9, "upper_mark_eV": -1.4}, "Si 3p": {"electrons_per_atom": 0.9, "centre_eV": -4.05, "lower_mark_eV": -4.9, "upper_mark_eV": -2.0}, "O 2p": {"electrons_per_atom": 5.1, "centre_eV": -2.32, "lower_mark_eV": -4.9, "upper_mark_eV": -0.5}}, "shares_within_0.3_eV_of_the_valence_band_top_percent": {"O 2p": 95, "Ti 3d": 1, "Ca 3d": 1, "the rest": 2}, "shares_within_0.3_eV_of_the_conduction_band_bottom_percent": {"Ti 3d": 80, "O 2p": 9, "Nb 4d": 7, "Si 3p": 2, "Ca 3d": 1, "the rest": 3}, "shares_of_the_highest_filled_state_percent": {"O 2p": 96, "Ca 3d": 1, "Si 3p": 1, "the rest": 2}, "shares_of_the_lowest_empty_state_percent": {"Ti 3d": 89, "O 2p": 7, "Ca 3d": 1, "the rest": 3}}, "ground_state": {"method": "r²SCAN", "program": "our DFT code", "energy_above_hull_meV_per_atom": 3, "magnetic_order": "none"}, "run_times": {"this_property": ["Our DFT code, r²SCAN single point with density of states, 2 runs (80 atoms, 60 k-points, 264-point k-mesh for the density of states): 15 to 17 min each on 16 vCPUs (Intel Xeon).", "Of these, the runs added for the analysis of the shells (methods run: r²SCAN) used 4.0 vCPU-hours.", "Of these, the runs added for the analysis of the band edges (methods run: r²SCAN) used 4.6 vCPU-hours.", "A calculation may also rest on runs that weren't added for it."]}}